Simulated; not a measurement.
{"formula": "Nb12IrSn3", "space_group": "Pmmm", "property": "Mössbauer parameters", "of": {"nucleus": "119Sn"}, "method": {"name": "r²SCAN", "program": "dft", "known_error": "In our tests its isomer shifts missed 27 measured ones by 0.12 mm/s on average, and its splittings were typically a quarter off, and too large for tin(II)."}, "notes": ["The parameters are for atoms at rest. Velocities are for the γ ray of 23.87 keV. The splitting has the sign of eQVzz, for the excited level's tabulated quadrupole moment Q of −132 mb (Stone, IAEA, INDC(NDS)-0833, 2021). A site's number counts its element's sites in the structure's order.", "The isomer shift is against CaSnO₃ or SnO₂, from the density at the nucleus by a straight line that is fitted to the measured shifts of 27 sites. How well it ranks similar crystals hasn't been tested.", "Spin–orbit coupling is left out, which can move the gradients at and beside Ir and Sn. In our tests it moved some heavy elements' by next to nothing, and Bi's in Bi₂Se₃ by over half."], "structure": {"cell": {"a": 5.243, "b": 5.252, "c": 10.58}, "sites": [["Nb", "2m", 0, 0.2566, 0], ["Nb", "2n", 0, 0.2427, 0.5], ["Nb", "2s", 0.5, 0, 0.1161], ["Nb", "2s", 0.5, 0, 0.3698], ["Nb", "4x", 0.2545, 0.5, 0.2425], ["Ir", "1f", 0.5, 0.5, 0], ["Sn", "1h", 0.5, 0.5, 0.5], ["Sn", "2q", 0, 0, 0.2505]], "relaxed_in": "r²SCAN", "starting_structure": "a calculated one from the Alexandria database"}, "values": {"sites": {"Sn1": {"isomer_shift_mm_per_s": 1.39, "quadrupole_splitting_mm_per_s": -0.26, "Vzz_1e21_V_per_m2": 3.13, "asymmetry": 0.15, "Vzz_axis": "along c"}, "Sn2": {"isomer_shift_mm_per_s": 1.42, "quadrupole_splitting_mm_per_s": -0.06, "Vzz_1e21_V_per_m2": 0.68, "asymmetry": 0.09, "Vzz_axis": "along c"}}, "mean_isomer_shift_mm_per_s": 1.41}, "ground_state": {"method": "r²SCAN", "program": "dft", "energy_above_hull_meV_per_atom": 10, "magnetic_order": "none"}, "notes_on_the_results": {"notes": ["By Löwdin's projections, Sn1's valence shell holds 1.19 s and 3.03 p electrons, of which the p orbital along the axis of Vzz holds 1.00 electrons, and the two across it 1.02 each on average; Sn2's valence shell holds 1.18 s and 2.99 p electrons, of which the p orbital along the axis of Vzz holds 0.99 electrons, and the two across it 1.00 each on average. These counts move charge from anions to cations, so they compare only between sites with like neighbours, and to about 0.03 electron. In our tests an imbalance of under 0.2 electron followed the gradient poorly. In a few test crystals an s electron was worth about +3.6 mm/s of shift, and a p electron −0.4."]}, "run_times": {"this_property": ["r²SCAN single point with electric field gradients, 2 runs (16 atoms): 12 s (294 k-points) and 23 s (648 k-points) on 16 vCPUs (AMD EPYC).", "r²SCAN single point (16 atoms, 294 k-points): 19 s on 16 vCPUs (AMD EPYC).", "Together these used 14 vCPU-minutes."]}}